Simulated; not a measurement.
{"formula": "K2CdGeBr6", "space_group": "R3", "property": "effective masses", "method": {"name": "r²SCAN+rVV10 without spin–orbit coupling or phonons, as the bare bands' conductivity masses, averaged over each edge's carriers at 300 K", "program": "The DFT code and BoltzTraP2 26.3.1", "known_error": "In our tests against HSE06 with spin–orbit coupling, r²SCAN's mean masses were 8% off for the electrons of 12 semiconductors and 13% off for the holes of nine, which were mostly too light."}, "notes": ["A carrier's mass is the harmonic mean over directions.", "The distance to the next band is the least at one k-point, among the states within 0.1 eV of the edge.", "Coordinates of k are in the reciprocal axes of the conventional cell.", "The remaining notes are on the crystal's structure and ground state.", "The gap of a halide in r²SCAN+rVV10 is typically 25 to 35% too narrow, by our tests."], "values": {"electron_mass_mₑ": 0.38, "electron_masses_by_direction_mₑ": {"in the ab plane": 0.38, "along c": 0.37}, "electron_density_of_states_mass_mₑ": 0.77, "effective_density_of_conduction_states_at_300_K_per_cm3": 1.7e+19, "conduction_bottom_at": "zone-boundary point k = (0.5, 0, 0.5)", "distance_to_the_next_conduction_band_eV": 2.0, "hole_mass_mₑ": 0.83, "hole_masses_by_direction_mₑ": {"in the ab plane": 0.85, "along c": 0.78}, "hole_density_of_states_mass_mₑ": 2.3, "effective_density_of_valence_states_at_300_K_per_cm3": 9e+19, "valence_top_at": "zone-boundary point k = (0, 0.5, 1)", "distance_to_the_next_valence_band_eV": 0.99}, "structure": {"cell": {"a": 7.693, "c": 18.343}, "sites": [["K", "3a", 0, 0, 0], ["K", "3a", 0, 0, 0.4998], ["Cd", "3a", 0, 0, 0.7362], ["Ge", "3a", 0, 0, 0.2362], ["Br", "9b", 0.0874, 0.3354, 0.8162], ["Br", "9b", 0.0891, 0.7516, 0.3162]], "relaxed_in": "r²SCAN+rVV10", "starting_structure": "a calculated one from the Alexandria database"}, "ground_state": {"method": "r²SCAN+rVV10", "program": "dft", "energy_above_hull_meV_per_atom": 45, "magnetic_order": "none"}, "run_times": {"this_property": ["r²SCAN+rVV10 single point with band energies (10 atoms, 3×3×3 k-mesh, bands at 40 k-points): 18 s on 4 vCPUs (Intel Xeon).", "r²SCAN+rVV10 single point with band energies, 5 runs (10 atoms, 3×3×3 k-mesh): from 17 s (bands at 256 k-points) to 74 s (bands at 320 k-points) on 16 vCPUs (Intel Xeon), summing to 3.5 min.", "BoltzTraP2, band interpolation and Boltzmann transport (10 atoms, 2 bands, 778 irreducible k-points): 24 s on 4 vCPUs (Intel Xeon).", "Together these used 58 vCPU-minutes."]}}